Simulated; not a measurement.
{"formula": "Cd2OSe", "space_group": "I-42d", "property": "orbital make-up of the electronic states", "method": {"name": "r²SCAN, with Löwdin's projections of the states", "program": "our DFT code", "known_error": "In our tests on 61 crystals, our DFT code and VASP agreed within 0.05 eV on a centre and 1 point on a share nine times in ten, but another choice of orbitals often changes a share by 10 to 60% of itself, and typically moves a centre by 0.1 eV, or by 0.3 for an early metal's d and 0.7 for a metal's p."}, "notes": ["Our DFT code projects the states on free atoms' orbitals, made orthogonal by Löwdin's method, and our own script averages over energy, so counts and shares are approximate.", "A shell's centre is the mean energy of the middle 80% of its filled states, over all its element's atoms, and its marks are the means around their 10% and 90% points. Its count includes its share of the bonds, so a formally empty shell has one too.", "What a shell has below the lowest energy that is counted, as in the 2s bands of N, O and F, is left out, so its count can be short.", "In our tests against measurement (in arXiv:1505.05245 and arXiv:2007.11150), r²SCAN put the d states of Zn and Cd 1.6 to 3.2 eV too high.", "Energies are from the valence-band top, and states are counted down to −12 eV, or −17 for Cd 4d. A shell may have gaps between its marks, so its centre is a mean and needn't be a level. Weight in a distant band can pull a mark far out, and the centre too.", "The shares of the highest filled and the lowest empty state are means over any states that are degenerate with them. Those within 0.3 eV can differ, since a flatter band nearby can outweigh that state.", "These states are calculated without spin–orbit coupling, which would split Se 4p.", "The remaining notes are on the crystal's structure and ground state.", "The gap of an oxide of Zn, Cd, In or tetravalent Sn in r²SCAN is often half the real one."], "caution": "Some of these results are doubtful; see the notes after them.", "structure": {"cell": {"a": 5.609, "c": 10.962}, "sites": [["Cd", "8d", 0.1815, 0.25, 0.125], ["O", "4a", 0, 0, 0], ["Se", "4b", 0, 0, 0.5]], "relaxed_in": "r²SCAN", "starting_structure": "a calculated one from the Alexandria database"}, "values": {"filled_shells": {"Cd 4d": {"electrons_per_atom": 9.9, "centre_eV": -7.44, "lower_mark_eV": -7.8, "upper_mark_eV": -6.6}, "O 2p": {"electrons_per_atom": 5.3, "centre_eV": -2.54, "lower_mark_eV": -5.8, "upper_mark_eV": -1.0}, "Se 4p": {"electrons_per_atom": 5.2, "centre_eV": -1.7, "lower_mark_eV": -4.5, "upper_mark_eV": -0.4}}, "shares_within_0.3_eV_of_the_valence_band_top_percent": {"Se 4p": 78, "O 2p": 13, "Cd 4d": 5, "the rest": 3}, "shares_within_0.3_eV_of_the_conduction_band_bottom_percent": {"Se 4p": 9, "O 2p": 5, "Cd 4d": 1, "the rest": 85}, "shares_of_the_highest_filled_state_percent": {"Se 4p": 69, "O 2p": 21, "Cd 4d": 6, "the rest": 3}, "shares_of_the_lowest_empty_state_percent": {"the rest": 100}}, "ground_state": {"method": "r²SCAN", "program": "our DFT code", "energy_above_hull_meV_per_atom": 84, "magnetic_order": "none"}, "notes_on_the_results": {"notes": ["At the conduction-band bottom the band is so light that few k-points lie near it, so the shares within 0.3 eV of it may be off by 10 points.", "The rest of the states lies in shells that aren't named, such as most elements' outer s, or in no orbital, as between the atoms. At the conduction-band bottom it is so large that the named shells are a poor description. Most metals' empty p shells aren't projected on, so their neighbours' counts and shares take in part of that weight."]}, "run_times": {"this_property": ["Our DFT code, r²SCAN single point with density of states (8 atoms, 6×6×6 k-mesh, 11×11×11 k-mesh for the density of states): 19 s on 16 vCPUs (AMD EPYC)."]}}